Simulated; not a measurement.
{"what": "the Hf 4f and S 2p XPS lines at a defect", "defect": "a vacancy of O", "place": "1.1 Å into the amorphous HfO₂ from interface 1, monolayer MoS₂ under amorphous HfO₂", "stack": "amorphous HfO₂ on monolayer MoS₂", "series": ["XPS lines: the O vacancy in a stack of amorphous HfO₂ on monolayer MoS₂, by its depth at interface 1, monolayer MoS₂ under amorphous HfO₂", "XPS lines: the vacancy at site 160 in a stack of amorphous HfO₂ on monolayer MoS₂, and in stacks of the same bonding, by the sheet's metal"], "model": "The clean cell has 198 atoms and is 12.7 × 11.0 Å in the plane. It repeats 6 Å of monolayer MoS₂ and 13 Å of amorphous HfO₂, with no vacuum. The periodic stack alternates unstrained monolayer MoS₂ with amorphous HfO₂, whose outermost O atoms are 11 Å apart, across van der Waals gaps. One S atom has a weak bond of 2.9 Å to an exposed Hf. The oxide's faces have 2.9 hydroxyl groups per nm². The oxide was melted and quenched alone, between flat walls, on the learned potential NEP89, and then annealed on the learned potential PET-MAD, while a restraint kept the film from polarising along the normal. This one was chosen from 8 that r²SCAN+rVV10 relaxed, by their energies, gaps, built-in fields and odd coordinations. r²SCAN+rVV10 aged it by keeping whichever of 252 local disturbances lowered it without ordering the glass further, and relaxed its atoms and its period. It is one model of many possible local structures.", "method": "XPS binding energies by ΔSCF in VASP 6.6.1, with plane waves to 420 eV and PAW potentials, in the screened hybrid HSE06, the meta-GGA r²SCAN and the GGA PBEsol, each self-consistent. A binding energy is the total energy with one core electron taken from one atom, less the ground state's, with the atoms held. The valence electrons relax about the hole. The hole is spherical and has no spin, and the other core electrons are frozen, so there are no multiplets, spin–orbit splittings, satellites or widths. The structures were relaxed beforehand in our DFT code's HSE06 with D3(BJ). The runs have the one k-point (¼, ¼, ¼). The electron leaves the cell, and the hole's periodic images are removed by this study's own solution of Komsa and Pasquarello's model, with the layers' calculated optical permittivities. That leaves a lone hole at its nearest interface, with the thick layer on each side going on for ever, and with any layer of under 8.5 Å between them as it is. No layer has free carriers. That model has 0.9 Å of vacuum on each side of the monolayer, which best fitted the calculated potential about holes in such stacks. The defect has the lowest form that a search found near its site, from starts that were built by rule or proposed by learned potentials. It's named as it was built, and its bonds show what it became. Only a few of the added and near atoms have a hole. Most near ones were picked for a bond to an added atom or for the largest change of their potential in our DFT code, so they aren't typical. Each charge has the spin that a search for lower electronic states found in our DFT code, and keeps it with the hole. Of the charges that stayed at the defect, those given are up to three that HSE06 has lowest as the Fermi level crosses the gap of monolayer MoS₂, with the one at its top, and the neutral one of a bare O vacancy. None under −4 was tried, and those over +4 only for some impurities and added protons. The defect's own images are removed by that model too, with static permittivities, and its cell is lined up with the clean stack at the far atoms. The PAW files are H, Hf_sv_GW, Mo_sv, O and S_GW. VASP's warning from BRMIX comes once, as a charged cell's run starts from neutral atoms' densities, and is harmless there. Where mixing didn't settle, a run went on by direct minimisation, and any error from FEXCP is that first try's.", "known_errors": "Against measurements, this study's HSE06 values (r²SCAN's at metals) were off on average by 0.32 eV (28.4%) in 55 shifts of atoms at interfaces or defects (with the right sign in 50 of the 51 of 0.3 eV or more), 0.33 eV (12.1%) in 16 shifts between layers (with the right sign in 16 of the 16 of 0.3 eV or more) and 0.42 eV (42% of a typical shift of 1 eV) in 38 lines counted from another element's or from a metal's Fermi level. Our marks are 25% with nine right signs in ten for each of the first two groups, and 0.5 eV for the third. By those, the first misses. Without GeO₂'s values, whose miss led us to change Ge's PAW file, the first group was 0.29 eV (26.6%) off, and the first misses. 49 more measured values have no calculated one. A measured peak's assignment to a bonding is itself often inferred, and some were measured on another shell, as Ga's and Ge's 3d. As a test of the frozen core, HSE06's shifts between gas molecules were set against all-electron ΔSCF in PySCF: Hf 4f was, on average over 3 shifts, 0.29 eV (21%) too large; S 2p was, on average over 2 shifts, 0.52 eV (7%) too large. In r²SCAN, a cell of twice the area moved six shifts in three clean stacks by up to 0.04 eV (4% of a shift of 1 eV), and a 4 × 4 mesh of k-points by up to 0.01. A shift between two layers includes this model's interface dipole. Its error can only be judged from the band offsets, which have the functional's own error too. Over this study's defects the size checks average 0.02, 0.03 and 0.07 eV at charges 0, ±1 and ±2 (about 9, 3 and 6% of the initial-state changes), though far-reaching forms have none. At ±3 and ±4, where few have one, the correction for the defect's images averages 0.4 eV (25%). No higher charge has one, so those are the least sure. ", "notes": ["With the defect in charge +2, the defect has rebonded, and left the site at which it was built.", "With the defect in charge 0, the whole sheet has slid along the film, as only so small a cell allows; a neighbouring S has moved into the vacant site; S2 lies 2.4 Å from its own site in the clean stack; S2 has moved onto the site of O160; 5 bonds beyond the defect's own atoms have formed or broken, so the changes include a rearrangement of the stack."], "conventions": "A shift is positive where the binding energy is higher, and counts from a layer's mean line in the clean stack: Hf 4f from that of the amorphous HfO₂ and S 2p from that of the monolayer MoS₂. A mean line is that of the layer's regular inner atoms, with their mean initial state and the mean screening of up to three of them. A shift's initial-state part is that of the core's Kohn–Sham level in the ground state, and its final-state part is the rest, which comes from how the hole is screened. Each binding energy is calculated as a difference from the same line in a gas, and put on an absolute scale by the measured S 2p₃/₂ at 170.2 eV in H₂S (as given in Jolly, Lawrence Berkeley Laboratory report LBL-2565, 1974). A shift uses no measured value. The valence edge of monolayer MoS₂ is the lone sheet's, at the layer's middle in the clean stack, in each functional's own bands, and a crystal's includes spin–orbit coupling. Its distance from this cell's last filled level is our DFT code's, with r²SCAN's for PBEsol. A measurement from the Fermi level is higher by that level's height over the edge. An IAO charge is an atom's charge in our DFT code's intrinsic atomic orbitals, in HSE06, without the hole. Atoms keep their numbers in the clean stack. A depth counts from the plane that divides two layers, which an interface's own atoms can lie on either side of. Interface 1 is monolayer MoS₂ under amorphous HfO₂. Interface 2 is monolayer MoS₂ over amorphous HfO₂. Added atoms follow the last. A change is an atom's binding energy with the defect, less its own in the clean stack. Places in Å count from the defect's centre, with z across the layers. A size check is what a cell of twice the area, relaxed again, would add to a line's initial-state part, going by the potential at that atom in our DFT code's HSE06. The values don't include it.", "mean_lines_of_the_clean_stack": [{"line": "S 2p", "layer": "monolayer MoS₂", "inner_atoms": 31, "of_which_a_hole_counts_in_the_mean": 1, "shift_eV": "the zero", "S 2p₃/₂ binding energy from the valence edge of monolayer MoS₂, eV": {"HSE06": 160.77, "r²SCAN": 160.97, "PBEsol": 161.27}, "standard_deviation_of_their_initial_state_shifts_in_PBEsol_eV": 0.06, "slope_of_the_layer's_initial_state_shifts_along_z_in_PBEsol_eV_per_nm": -0.06, "part of the line that is screening by the other layers, in the continuum model, eV": 0.13}, {"line": "Hf 4f", "layer": "amorphous HfO₂", "inner_atoms": 26, "of_which_a_hole_counts_in_the_mean": 3, "shift_eV": "the zero", "Hf 4f binding energy from the valence edge of monolayer MoS₂, less that of gaseous HfF₄ from the vacuum, eV": {"HSE06": -10.77, "r²SCAN": -10.34, "PBEsol": -10.14}, "standard_deviation_of_their_initial_state_shifts_in_PBEsol_eV": 0.25, "slope_of_the_layer's_initial_state_shifts_along_z_in_PBEsol_eV_per_nm": 0.07, "part of the line that is screening by the other layers, in the continuum model, eV": 0.0}], "the_same_atoms_in_the_clean_stack": [{"atom": "Hf75", "place": "2.2 Å into the amorphous HfO₂ from interface 1", "bonds_angstrom": {"O128": 1.965, "O166": 1.988, "O160": 2.002, "O139": 2.112, "O143": 2.14, "O95": 2.319}, "iao_charge": 1.46, "Hf 4f shift, eV": {"HSE06": -0.93, "r²SCAN": -0.88, "PBEsol": -0.83}, "parts_of_PBEsol's_shift_eV": {"initial_state": -0.84, "final_state": 0.01}}, {"atom": "Hf69", "place": "2.2 Å into the amorphous HfO₂ from interface 1", "bonds_angstrom": {"O160": 1.963, "O129": 2.036, "O190": 2.126, "O178": 2.15, "O124": 2.157, "O166": 2.337}, "iao_charge": 1.56, "Hf 4f shift, eV": {"HSE06": -0.24, "r²SCAN": -0.24, "PBEsol": -0.2}, "parts_of_PBEsol's_shift_eV": {"initial_state": -0.17, "final_state": -0.03}}, {"atom": "S2", "place": "1.5 Å into the monolayer MoS₂ from interface 1", "bonds_angstrom": {"Mo1": 2.378, "Mo6": 2.387, "Mo9": 2.39}, "bond_angles_degrees": [83, 83, 83], "iao_charge": -0.13, "S 2p shift, eV": {"HSE06": -0.13, "r²SCAN": -0.13, "PBEsol": -0.12}, "parts_of_PBEsol's_shift_eV": {"initial_state": -0.09, "final_state": -0.03}}], "with_the_defect": [{"charge": "+2", "net_spin_moment_mu_B": 0, "Fermi levels at which our DFT code's HSE06 has it lowest of the charges that stayed at the defect, in eV over the valence edge of monolayer MoS₂ where that layer comes nearest, in a gap of 2.12 eV": [0.0, 2.12], "place": "1.1 Å into the amorphous HfO₂ from interface 1", "new_bonds_angstrom": {"Hf52–O143": 2.13, "Hf69–O95": 2.11, "Hf75–O132": 2.69}, "broken_bonds_angstrom": {"Hf52–O95": 3.86, "Hf74–O143": 3.5}, "atoms_with_a_hole": [{"atom": "Hf75", "which": "2.5 Å from the defect's centre", "place": "2.5 Å into the amorphous HfO₂ from interface 1", "bonds_angstrom": {"O128": 1.949, "O166": 2.024, "O143": 2.033, "O95": 2.09, "O139": 2.105, "O132": 2.694}, "iao_charge": 1.52, "Hf 4f shift, eV": {"HSE06": 0.03, "r²SCAN": 0.01, "PBEsol": 0.0}, "parts_of_PBEsol's_shift_eV": {"initial_state": 0.03, "final_state": -0.03}, "change_eV": {"HSE06": 0.96, "r²SCAN": 0.89, "PBEsol": 0.83}, "parts_of_PBEsol's_change_eV": {"initial_state": 0.87, "final_state": -0.04}, "size_check_eV": 0.03}, {"atom": "Hf69", "which": "1.9 Å from the defect's centre", "place": "2.2 Å into the amorphous HfO₂ from interface 1", "bonds_angstrom": {"O129": 1.959, "O190": 2.096, "O95": 2.114, "O124": 2.138, "O178": 2.187, "O166": 2.296}, "iao_charge": 1.61, "Hf 4f shift, eV": {"HSE06": 0.74, "r²SCAN": 0.69, "PBEsol": 0.66}, "parts_of_PBEsol's_shift_eV": {"initial_state": 0.7, "final_state": -0.04}, "change_eV": {"HSE06": 0.97, "r²SCAN": 0.92, "PBEsol": 0.86}, "parts_of_PBEsol's_change_eV": {"initial_state": 0.87, "final_state": -0.01}, "size_check_eV": 0.01}, {"atom": "S2", "which": "2.9 Å from the defect's centre", "place": "1.5 Å into the monolayer MoS₂ from interface 1", "bonds_angstrom": {"Mo6": 2.394, "Mo1": 2.394, "Mo9": 2.396}, "bond_angles_degrees": [83, 83, 83], "iao_charge": -0.2, "S 2p shift, eV": {"HSE06": 0.17, "r²SCAN": 0.17, "PBEsol": 0.15}, "parts_of_PBEsol's_shift_eV": {"initial_state": 0.18, "final_state": -0.03}, "change_eV": {"HSE06": 0.3, "r²SCAN": 0.29, "PBEsol": 0.27}, "parts_of_PBEsol's_change_eV": {"initial_state": 0.27, "final_state": 0.0}, "size_check_eV": 0.05}], "near_atoms_angstrom": {"O95": [0.14, 0.63, 0.87], "Hf69": [0.57, -1.42, 1.17], "Hf75": [-1.85, 0.93, 1.44], "O166": [-1.49, -0.96, 2.06], "S2": [-1.13, -0.62, -2.55], "O124": [2.64, -0.88, 1.02], "Hf77": [0.96, 2.64, 0.96], "O139": [-1.21, 2.81, 0.74], "O190": [-0.59, -3.1, 0.71], "O128": [-3.23, 0.5, 0.14], "S7": [2.05, -0.6, -2.56], "S10": [0.46, 2.16, -2.54], "O183": [2.76, 1.89, 0.62], "O129": [0.71, -1.81, 3.08], "O178": [1.78, -3.17, 0.67], "O143": [-1.42, 1.67, 3.29], "O127": [-3.35, -2.32, -0.04]}, "PBEsol's initial-state changes of the near atoms' lines, with no hole, eV": {"O95 1s": 1.04, "Hf69 4f": 0.87, "Hf75 4f": 0.87, "O166 1s": 0.55, "S2 2p": 0.27, "O124 1s": 0.38, "Hf77 4f": 0.62, "O139 1s": 0.59, "O190 1s": 0.37, "O128 1s": 0.27, "S7 2p": 0.22, "S10 2p": 0.28, "O183 1s": 0.3, "O129 1s": 0.73, "O178 1s": 0.31, "O143 1s": 0.67, "O127 1s": 0.17}}, {"charge": "0", "net_spin_moment_mu_B": 0, "Fermi levels at which our DFT code's HSE06 has it lowest of the charges that stayed at the defect, in eV over the valence edge of monolayer MoS₂ where that layer comes nearest, in a gap of 2.12 eV": "none", "place": "1.1 Å into the amorphous HfO₂ from interface 1", "new_bonds_angstrom": {"S2–Hf69": 2.49, "S2–Hf75": 2.52, "S2–Hf77": 3.02}, "broken_bonds_angstrom": {"Mo1–S2": 4.34, "S2–Mo6": 4.04, "S2–Mo9": 3.94, "S30–Hf70": 3.36}, "atoms_with_a_hole": [{"atom": "Hf75", "which": "2.3 Å from the defect's centre", "place": "2.2 Å into the amorphous HfO₂ from interface 1", "bonds_angstrom": {"O128": 1.953, "O166": 1.99, "O143": 2.069, "O139": 2.119, "O95": 2.314, "S2": 2.523}, "iao_charge": 1.38, "Hf 4f shift, eV": {"HSE06": -0.83, "r²SCAN": -0.79, "PBEsol": -0.75}, "parts_of_PBEsol's_shift_eV": {"initial_state": -0.6, "final_state": -0.15}, "change_eV": {"HSE06": 0.1, "r²SCAN": 0.1, "PBEsol": 0.07}, "parts_of_PBEsol's_change_eV": {"initial_state": 0.24, "final_state": -0.17}}, {"atom": "Hf69", "which": "2.0 Å from the defect's centre", "place": "2.2 Å into the amorphous HfO₂ from interface 1", "bonds_angstrom": {"O129": 2.027, "O190": 2.11, "O178": 2.114, "O124": 2.146, "O166": 2.275, "S2": 2.485}, "iao_charge": 1.47, "Hf 4f shift, eV": {"HSE06": -0.13, "r²SCAN": -0.14, "PBEsol": -0.13}, "parts_of_PBEsol's_shift_eV": {"initial_state": 0.12, "final_state": -0.25}, "change_eV": {"HSE06": 0.11, "r²SCAN": 0.1, "PBEsol": 0.08}, "parts_of_PBEsol's_change_eV": {"initial_state": 0.29, "final_state": -0.21}}, {"atom": "S2", "which": "0.6 Å from the defect's centre", "place": "0.5 Å into the amorphous HfO₂ from interface 1", "bonds_angstrom": {"Hf69": 2.485, "Hf75": 2.523, "Hf77": 3.024}, "bond_angles_degrees": [69, 82, 99], "iao_charge": -0.66, "S 2p shift, eV": {"HSE06": -2.34, "r²SCAN": -2.23, "PBEsol": -2.14}, "parts_of_PBEsol's_shift_eV": {"initial_state": -2.57, "final_state": 0.43}, "change_eV": {"HSE06": -2.21, "r²SCAN": -2.1, "PBEsol": -2.02}, "parts_of_PBEsol's_change_eV": {"initial_state": -2.47, "final_state": 0.45}}], "near_atoms_angstrom": {"S2": [-0.12, 0.09, -0.57], "Hf69": [0.38, -1.68, 1.1], "Hf75": [-1.79, 0.77, 1.19], "O95": [0.2, 1.03, 2.34], "O166": [-1.6, -1.03, 2.01], "Hf77": [0.84, 2.5, 0.98], "O124": [2.45, -1.09, 1.06], "O139": [-1.22, 2.67, 0.45], "O183": [2.64, 1.73, 0.59], "O128": [-3.49, 0.45, 0.27], "O190": [-0.81, -3.38, 0.72], "O129": [0.46, -2.0, 3.1], "S7": [2.67, -0.28, -2.62], "S10": [1.11, 2.42, -2.64], "O178": [1.58, -3.37, 0.64], "O143": [-2.2, 2.12, 2.71], "S27": [1.09, -2.95, -2.65]}, "PBEsol's initial-state changes of the near atoms' lines, with no hole, eV": {"S2 2p": -2.47, "Hf69 4f": 0.29, "Hf75 4f": 0.24, "O95 1s": 0.05, "O166 1s": 0.2, "Hf77 4f": 0.06, "O124 1s": 0.05, "O139 1s": -0.11, "O183 1s": -0.02, "O128 1s": 0.04, "O190 1s": 0.07, "O129 1s": 0.1, "S7 2p": -0.02, "S10 2p": 0.01, "O178 1s": 0.12, "O143 1s": 0.13, "S27 2p": -0.01}}], "agreement_of_the_functionals_on_the_changes": {"margin": 0.1, "all methods": {"on_each_atom's_sign": {"agree": 4, "disagree": 0, "too_close_to_tell": 2}, "on_each_pair's_order": {"agree": 13, "disagree": 0, "too_close_to_tell": 2}}, "r²SCAN against HSE06": {"on_each_atom's_sign": {"agree": 4, "disagree": 0, "too_close_to_tell": 2}, "on_each_pair's_order": {"agree": 13, "disagree": 0, "too_close_to_tell": 2}, "mean_difference": -0.005, "mean_absolute_difference_as_percent_of_the_mean_size": 5.4, "mean_absolute_difference_in_changes_between_atoms_as_percent_of_their_mean_size": 5.6}, "PBEsol against HSE06": {"on_each_atom's_sign": {"agree": 4, "disagree": 0, "too_close_to_tell": 2}, "on_each_pair's_order": {"agree": 13, "disagree": 0, "too_close_to_tell": 2}, "mean_difference": -0.0233, "mean_absolute_difference_as_percent_of_the_mean_size": 11.2, "mean_absolute_difference_in_changes_between_atoms_as_percent_of_their_mean_size": 9.9}}, "median minutes for one hole on 32 CPUs, with each functional starting from the last one's orbitals": {"PBEsol": 3.4, "r²SCAN": 4.8, "HSE06": 33.2}, "run_times": ["single points of the ground state in VASP, in PBEsol, then r²SCAN, then HSE06, 3 runs (197 to 198 atoms): 3,122 to 3,165 s each on 32 vCPUs (AMD EPYC, Intel Xeon).", "single points with a core hole in VASP, in PBEsol, then r²SCAN, then HSE06, 13 runs (197 to 198 atoms): 1,516 to 3,989 s each on 32 vCPUs (AMD EPYC, Intel Xeon)."]}